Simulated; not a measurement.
{"formula": "SnSO4", "space_group": "Pnma", "property": "band gap", "method": {"name": "HSE06, without phonons or spin–orbit coupling, but for the values that name the coupling", "program": "dft"}, "notes": ["HSE06's band edges were sought on its k-mesh, at points where the ground state's bands lie at or near their edges, and where its own levels pointed to a narrower gap. So a place that symmetry doesn't fix is usually taken from those bands, and is only rough.", "The change that spin–orbit coupling makes to the gap is from HSE06 made self-consistent with it.", "Coordinates of k are in the reciprocal axes of the conventional cell."], "structure": {"cell": {"a": 8.75, "b": 5.339, "c": 7.093}, "sites": [["Sn", "4c", 0.2153, 0.25, 0.2167], ["S", "4c", 0.0775, 0.25, 0.6767], ["O", "4c", 0.2014, 0.25, 0.5317], ["O", "4c", 0.4244, 0.25, 0.9037], ["O", "8d", 0.1002, 0.0229, 0.7964]], "relaxed_in": "r²SCAN+rVV10", "starting_structure": "a measured one from the Crystallography Open Database"}, "values": {"band_gap_eV": 5.27, "gap_type": "indirect", "valence_top_at": "near k = (0, 0.31, 0)", "conduction_bottom_at": "zone-boundary point k = (0, 0.5, 0.5)", "least_direct_gap_eV": 5.41, "least_direct_gap_at": "zone-boundary point k = (0, 0.5, 0.5)", "band_gap_with_spin_orbit_eV": 5.23, "least_direct_gap_with_spin_orbit_eV": 5.38}, "ground_state": {"method": "r²SCAN+rVV10", "program": "dft", "energy_above_hull_meV_per_atom": 54, "band_gap_eV": 4.46, "band_gap_with_spin_orbit_eV": 4.42, "magnetic_order": "none"}, "notes_on_the_results": {"on_the_method": {"known_error": "In our tests on crystals other than halides to which it gave 4 to 6 eV, HSE06 missed 14 measured band gaps by 0.4 eV on average, nearly always too narrow, and 28 edges of absorption by as much, either way."}}, "run_times": {"this_property": ["HSE06 single point with band energies, 2 runs (24 atoms): 16 s (12 k-points, bands at 2 k-points) and 30 s (24 k-points, bands at 5 k-points) on 16 vCPUs (AMD EPYC).", "HSE06+SOC single point with band energies (24 atoms, 12 k-points, bands at 2 k-points): 71 s on 32 vCPUs (AMD EPYC).", "Together these used 50 vCPU-minutes."]}}